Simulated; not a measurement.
{"material": "amorphous Zr₅₂Ta₃₈Al₁₀ oxide", "family": "amorphous high-κ oxides", "design": {"base": "Zr", "second": "Ta", "second_percent": 38, "third": "Al", "third_percent": 10, "fourth": null, "fourth_percent": 0, "nitrogen": 0}, "nominal_atomic_percent": {"Al": 3.18, "O": 68.15, "Ta": 12.1, "Zr": 16.56}, "method": "One cell of this glass, which learned potentials quenched from the melt and DFT then relaxed. One cell's values scatter about the glass's. Springs kept the hot anions from pairing. So fast a quench leaves more disorder than a real glass has, and the composition may really crystallise or unmix. VASP then calculated the cells in r²SCAN+rVV10 at one k-point, without spin. A cell counts as relaxed if no force is over 0.15 eV/Å. A learned potential proposes how the ions follow a strain or a field, and directions in which it slides are pinned. That can leave one cell's modulus a fifth too high. The moduli are Voigt's averages, an upper bound. Neighbours are counted within 1.32 times the cation's usual distance to its three nearest anions, and their means are over the cations. The mean bond length averages each kind of bond's median. The formation energy is from the elements' crystals and molecules, whose runs had their own cutoff and k-meshes, with no correction. The electrons' responses are plain r²SCAN's. The spectrum is of independent electrons on a finer mesh, with the empty bands raised by HSE06's shift. Tauc's line is fitted where α is 30,000 to 200,000 per cm, and no gap is given where it ends well below the cells' lowest transitions. The index is at 633 nm, from ε∞ in a finite field, with that spectrum's dispersion.", "check_against_measurements": {"summary": "Against measurements on dense films and bulk glasses of oxides and oxynitrides, this method's mean error, and its root-mean-square error in a change, were: density 1% low and 5% (45 cases); Young's modulus 18% low and 21% (29 cases); index 1% high and 3% (34 cases); dielectric constant κ 3% low and 37% (76 cases); Tauc gap 13% low and 23% (31 cases, and 1 with no value). Over amorphous materials of all sorts, they were 1% high and 2% for 50 bond lengths, and 1% high and 13% for 53 coordination numbers. No formation energy or thermal conductivity was compared.", "properties": {"density": {"bar": "met", "least_change_taken_as_resolved": "12%"}, "Young's modulus": {"bar": "missed, with an error in a change of 21% (23% among films), against a bar of 11% and 64% for predicting no change", "least_change_taken_as_resolved": "26%"}, "refractive index": {"bar": "missed, with an error in a change of 4.1% among films, against a bar of 3.5% and 19% for predicting no change", "least_change_taken_as_resolved": "7%"}, "dielectric constant κ": {"bar": "missed, with an error in a change of 37% (45% among films), against a bar of 15% and 90% for predicting no change", "least_change_taken_as_resolved": "57%"}, "Tauc gap": {"bar": "missed, with an error in a change of 23%, against a bar of 9% and 39% for predicting no change", "least_change_taken_as_resolved": "26%"}, "mean bond length": {"bar": "missed, with an error in a change of 2.7% among films, against a bar of 2% and 22% for predicting no change", "least_change_taken_as_resolved": "4%"}, "mean coordination number": {"bar": "missed, with an error in a change of 13% (15% among films), against a bar of 10% and 69% for predicting no change", "least_change_taken_as_resolved": "17%"}}}, "known_limit": "In the comparison with measurements, five of nine films with much La or Zr had a calculated κ of 1.6 to 1.8 times the measured one, though two of LaLuO₃ had a third too little. So a rise in κ that comes from adding either may not be real.", "atoms_in_the_cell": {"Al": 3, "O": 71, "Ta": 13, "Zr": 17}, "density_g_per_cm3": 6.308, "youngs_modulus_gpa": 108.141, "mean_coordination": 5.939, "mean_bond_length_angstrom": 2.056, "formation_energy_ev_per_atom": -3.37, "static_dielectric_constant": 18.082, "refractive_index": 2.107, "tauc_gap_ev": 5.074, "bulk_modulus_gpa": 95.48, "shear_modulus_gpa": 41.237, "electronic_dielectric_constant": 4.281, "hse06_gap_between_levels_at_gamma_ev": 5.148, "failures": [], "structure_from_the_learned_potential": {"cubic_cell_side_angstrom": 11.067, "positions_angstrom": {"Al": [[3.328, 6.561, 1.154], [6.928, 3.514, 5.278], [7.837, 5.19, 3.24]], "O": [[9.554, 5.725, 2.983], [7.538, 7.174, 6.944], [2.849, 10.256, 0.424], [0.976, 10.001, 2.579], [6.866, 8.811, 8.834], [2.013, 4.358, 4.789], [5.371, 10.699, 4.865], [3.917, 3.907, 8.738], [1.849, 2.254, 2.424], [8.301, 8.19, 4.248], [10.809, 7.073, 10.664], [10.328, 3.26, 2.854], [2.654, 2.238, 7.187], [9.148, 4.907, 8.444], [5.112, 6.519, 8.117], [2.139, 2.863, 0.042], [3.473, 5.278, 0.041], [3.116, 1.417, 4.811], [6.637, 0.994, 3.158], [10.607, 4.615, 0.215], [9.026, 0.12, 0.067], [10.721, 1.019, 2.113], [1.396, 9.559, 8.224], [3.434, 10.685, 3.268], [9.028, 1.078, 4.726], [6.982, 5.349, 4.831], [0.987, 6.452, 3.589], [10.685, 0.268, 7.295], [5.362, 7.704, 5.427], [5.497, 2.445, 5.327], [10.277, 8.1, 2.188], [6.289, 0.786, 0.213], [7.72, 8.749, 0.468], [10.283, 6.171, 5.405], [0.907, 6.944, 8.454], [4.393, 9.216, 7.454], [1.327, 1.116, 8.99], [1.339, 4.599, 1.849], [9.976, 8.306, 7.446], [4.286, 3.131, 3.391], [2.376, 7.111, 6.025], [4.361, 7.946, 1.379], [8.097, 2.718, 6.357], [10.642, 3.426, 5.85], [1.807, 7.491, 1.062], [6.207, 9.009, 2.718], [8.137, 2.808, 1.095], [3.245, 8.033, 3.817], [4.254, 1.368, 1.656], [3.587, 5.612, 2.646], [6.96, 6.167, 2.057], [0.12, 9.954, 10.654], [2.201, 9.919, 5.838], [7.778, 3.439, 3.658], [7.782, 10.014, 6.067], [11.003, 8.859, 5.003], [8.744, 10.397, 8.749], [5.742, 6.995, 10.582], [0.594, 1.135, 5.294], [3.251, 7.964, 9.795], [5.2, 3.545, 0.444], [6.936, 4.285, 9.797], [8.685, 10.604, 2.681], [9.576, 2.239, 8.197], [1.087, 4.066, 8.838], [5.235, 9.838, 10.336], [3.898, 1.368, 9.694], [4.286, 5.239, 5.498], [6.528, 4.352, 7.109], [7.316, 1.942, 9.248], [10.675, 2.084, 10.763]], "Ta": [[6.335, 7.744, 1.303], [10.018, 7.581, 4.115], [7.97, 3.469, 8.183], [6.071, 6.238, 6.325], [2.409, 2.795, 9.162], [6.783, 2.647, 10.977], [4.9, 8.318, 8.993], [0.333, 2.912, 1.193], [8.264, 8.935, 7.454], [4.796, 1.22, 3.612], [4.292, 0.317, 0.032], [2.835, 6.173, 4.452], [9.906, 1.77, 6.242]], "Zr": [[4.063, 9.259, 5.352], [1.488, 0.676, 3.573], [8.741, 1.722, 2.829], [3.624, 3.227, 5.641], [0.058, 6.254, 1.453], [10.382, 0.564, 9.472], [10.827, 5.447, 9.34], [2.752, 9.15, 2.149], [7.295, 10.056, 4.05], [5.051, 5.149, 9.822], [1.631, 0.392, 7.025], [1.262, 8.376, 9.922], [10.225, 10.104, 1.449], [11.057, 4.621, 4.301], [0.861, 8.259, 6.75], [3.356, 3.652, 1.66], [7.41, 10.298, 10.302]]}}, "structure_relaxed_by_dft": {"cubic_cell_side_angstrom": 11.046, "positions_angstrom": {"Al": [[3.337, 6.566, 1.126], [6.911, 3.516, 5.282], [7.825, 5.172, 3.23]], "O": [[9.54, 5.705, 2.983], [7.529, 7.153, 6.928], [2.831, 10.251, 0.412], [0.976, 9.982, 2.579], [6.858, 8.774, 8.834], [2.013, 4.355, 4.779], [5.387, 10.706, 4.87], [3.909, 3.906, 8.694], [1.843, 2.254, 2.421], [8.281, 8.174, 4.239], [10.8, 7.062, 10.643], [10.318, 3.248, 2.848], [2.633, 2.237, 7.166], [9.117, 4.877, 8.42], [5.101, 6.517, 8.096], [2.124, 2.86, 0.039], [3.447, 5.269, 0.028], [3.103, 1.4, 4.815], [6.627, 1.011, 3.127], [10.594, 4.608, 0.212], [9.002, 0.136, 0.07], [10.703, 1.019, 2.102], [1.413, 9.539, 8.213], [3.465, 10.662, 3.258], [8.971, 1.015, 4.709], [6.968, 5.35, 4.804], [0.987, 6.444, 3.587], [10.661, 0.23, 7.269], [5.351, 7.707, 5.414], [5.486, 2.43, 5.308], [10.259, 8.08, 2.185], [6.265, 0.793, 0.244], [7.709, 8.741, 0.459], [10.272, 6.162, 5.407], [0.944, 6.916, 8.442], [4.373, 9.217, 7.448], [1.325, 1.11, 8.967], [1.343, 4.598, 1.858], [9.976, 8.254, 7.519], [4.248, 3.141, 3.41], [2.377, 7.105, 6.013], [4.36, 7.952, 1.374], [8.067, 2.675, 6.344], [10.588, 3.402, 5.825], [1.809, 7.478, 1.073], [6.216, 9.002, 2.724], [8.135, 2.833, 1.1], [3.246, 8.033, 3.812], [4.229, 1.383, 1.663], [3.586, 5.628, 2.63], [6.954, 6.148, 2.045], [0.111, 9.931, 10.629], [2.188, 9.899, 5.803], [7.782, 3.43, 3.672], [7.792, 9.981, 6.076], [10.957, 8.851, 5.021], [8.717, 10.387, 8.731], [5.732, 6.975, 10.565], [0.576, 1.135, 5.28], [3.256, 7.933, 9.801], [5.185, 3.557, 0.46], [6.907, 4.259, 9.762], [8.663, 10.576, 2.654], [9.553, 2.21, 8.166], [1.071, 4.052, 8.821], [5.222, 9.831, 10.314], [3.899, 1.379, 9.66], [4.282, 5.242, 5.486], [6.509, 4.329, 7.062], [7.3, 1.909, 9.251], [10.66, 2.073, 10.727]], "Ta": [[6.334, 7.739, 1.309], [10.001, 7.566, 4.109], [7.95, 3.43, 8.164], [6.049, 6.224, 6.303], [2.402, 2.784, 9.127], [6.766, 2.653, 10.974], [4.896, 8.31, 8.978], [0.335, 2.907, 1.172], [8.263, 8.895, 7.463], [4.799, 1.224, 3.613], [4.279, 0.337, 0.035], [2.836, 6.18, 4.428], [9.871, 1.727, 6.212]], "Zr": [[4.063, 9.265, 5.341], [1.492, 0.68, 3.571], [8.728, 1.72, 2.811], [3.619, 3.234, 5.629], [0.059, 6.242, 1.452], [10.359, 0.551, 9.449], [10.799, 5.449, 9.301], [2.747, 9.142, 2.142], [7.302, 10.057, 4.068], [5.03, 5.141, 9.799], [1.629, 0.385, 7.006], [1.273, 8.367, 9.912], [10.203, 10.085, 1.444], [11.038, 4.595, 4.296], [0.86, 8.233, 6.745], [3.34, 3.653, 1.669], [7.389, 10.305, 10.278]]}}, "run_times": ["melt and quench on the learned potential PET-MAD-S 1.6 (with VASP's single points, to correct its pressure), 6 runs (97 to 104 atoms): 5,026 to 9,504 s each on 4 vCPUs (AMD EPYC).", "r²SCAN+rVV10 relaxation in VASP, 6 runs (97 to 104 atoms): 320 to 1,723 s each on 16 vCPUs (AMD EPYC, Intel Xeon).", "r²SCAN response to a field in VASP, 4 runs (97 to 104 atoms): 1,457 to 2,438 s each on 16 vCPUs (AMD EPYC).", "r²SCAN+rVV10 force constants in VASP, 4 runs (97 to 104 atoms): 453 to 1,020 s each on 16 vCPUs (AMD EPYC, Intel Xeon).", "r²SCAN+rVV10 elastic constants in VASP, 6 runs (97 to 104 atoms): 924 to 1,767 s each on 16 vCPUs (AMD EPYC, Intel Xeon).", "HSE06 levels in VASP, 4 runs (97 to 104 atoms): 206 to 435 s each on 16 vCPUs (AMD EPYC).", "r²SCAN optical spectrum in VASP, 4 runs (97 to 104 atoms): 909 to 1,387 s each on 16 vCPUs (AMD EPYC, Intel Xeon)."]}